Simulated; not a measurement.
{"formula": "Zn4Se3S", "space_group": "P-43m", "property": "phonon-limited carrier mobility", "of": {"carriers": "electrons"}, "method": {"name": "Iterated Boltzmann equation with all phonons and electron–phonon matrix elements in PBEsol at the structure given, dipoles and quadrupoles included, on bands that our own script fitted to HSE06's, without spin–orbit coupling", "program": "ABINIT 10.8.3, and our DFT code for HSE06's bands", "known_error": "It leaves out defects, dopants and two-phonon scattering, and in our tests on ten mobilities it gave 0.7 to 3.2 times the measured value, and typically 1.7 times."}, "notes": ["The mobility is the ordered model's. Order can split the bands' edges, and scattering by disorder is left out, so the disordered alloy's may be several times lower.", "The permittivities are PBEsol's, with its gap widened by 1.26 eV, as much as HSE06 widens it between PBEsol's edges. 1/ε∞ − 1/ε₀, together with the polar phonons' energy, sets how strongly those of long wavelength scatter. The polar phonons that scatter most may lie below the highest. At shorter wavelengths the scattering keeps more of PBEsol's own screening.", "The remaining notes are on the crystal's structure and ground state.", "The gap in r²SCAN is typically 20 to 30% too narrow, by our tests."], "structure": {"cell": {"a": 5.597}, "sites": [["Zn", "4e", 0.2436, 0.2436, 0.2436], ["Se", "3c", 0, 0.5, 0.5], ["S", "1a", 0, 0, 0]], "relaxed_in": "r²SCAN", "starting_structure": "an ordered model of a disordered alloy, made by putting other elements into a structure from the Materials Project or the Crystallography Open Database and relaxing it with the learned potential PET-OMat"}, "values": {"drift_mobility_300K_cm2_per_V_s": 630, "weighted_mobility_300K_cm2_per_V_s": 37, "diffusion_coefficient_300K_cm2_per_s": 16, "momentum_relaxation_time_300K_fs": 58, "acoustic_branches_share_of_resistance_to_nearest_5_percent": 0, "conductivity_mass_300K_in_electron_masses": 0.16, "density_of_states_mass_of_all_valleys_300K_in_electron_masses": 0.15, "effective_density_of_states_300K_1e19_per_cm3": 0.15, "modelled_seebeck_coefficient_at_1e18_per_cm3_300K_microvolt_per_K": -220, "modelled_highest_power_factor_300K_microwatt_per_cm_K2": 4.9, "electronic_permittivity": 5.8, "static_permittivity": 9.0, "highest_phonon_energy_meV": 37}, "ground_state": {"method": "r²SCAN", "program": "our DFT code", "energy_above_hull_meV_per_atom": 7, "magnetic_order": "none"}, "repeats": [{"of": "full electron–phonon transport", "report": ["The mobility of electrons wasn't repeated, since on this cell the second code, EPW, needed more memory than a run is given here."]}], "notes_on_the_results": {"notes": ["The electrons lie in one valley at Γ.", "The Seebeck coefficient and the power factor are from a model with these carriers alone, in which the conductivity is a power of the energy, fitted to the Boltzmann equation's solution. The power factor is the highest within the doping that the model covers, at about 2 × 10¹⁸ per cm³. The model leaves out scattering by dopants, screening by their carriers, and phonon drag. In our tests on 19 samples of seven crystals, within the doping that it covers, the model gave 0.3 to 1.4 times the measured Seebeck coefficients, and typically 0.8 times. It gave 1.2 to 6 times four measured power factors.", "With PBEsol's own bands (conductivity mass 0.12 mₑ) and electronic permittivity (7.0), the mobility would be about 2.1 times as high. With a third as many wavevectors for the carriers, the mobility changes by under 2%."]}, "run_times": {"this_property": ["ABINIT, PBEsol search for band valleys with its ground state (8 atoms): 5.9 min on 32 vCPUs (AMD EPYC).", "ABINIT, PBEsol DFPT electron–phonon coupling with its ground state and iterative Boltzmann mobilities (8 atoms, 3×3×3 q-mesh, k-meshes up to 82×82×82 near the band edge): 48 min on 60 vCPUs (Intel Xeon)."]}}